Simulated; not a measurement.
{"formula": "Na3PS4", "space_group": "I-43m", "property": "effective masses", "method": {"name": "r²SCAN without spin–orbit coupling or phonons, as the bare bands' conductivity masses, averaged over each edge's carriers at 300 K", "program": "The DFT code and BoltzTraP2 26.3.1", "known_error": "In our tests against HSE06 with spin–orbit coupling, r²SCAN's mean masses were 8% off for the electrons of 12 semiconductors and 13% off for the holes of nine, which were mostly too light."}, "notes": ["The distance to the next band is the least at one k-point, among the states within 0.1 eV of the edge.", "The remaining notes are on the crystal's structure and ground state.", "The gap in r²SCAN is typically 20 to 30% too narrow, by our tests."], "values": {"electron_mass_mₑ": 0.63, "electron_density_of_states_mass_mₑ": 0.62, "effective_density_of_conduction_states_at_300_K_per_cm3": 1.2e+19, "conduction_bottom_at": "H", "distance_to_the_next_conduction_band_eV": 1.9, "hole_mass_mₑ": 1.3, "hole_density_of_states_mass_mₑ": 2.7, "effective_density_of_valence_states_at_300_K_per_cm3": 1.1e+20, "valence_top_at": "H", "distance_to_the_next_valence_band_eV": 0.0}, "structure": {"cell": {"a": 6.977}, "sites": [["Na", "6b", 0, 0.5, 0.5], ["P", "2a", 0, 0, 0], ["S", "8c", 0.1705, 0.1705, 0.1705]], "relaxed_in": "r²SCAN", "starting_structure": "a calculated one from the Open Quantum Materials Database"}, "ground_state": {"method": "r²SCAN", "program": "dft", "energy_above_hull_meV_per_atom": 6, "magnetic_order": "none"}, "notes_on_the_results": {"notes": ["Three bands meet at the valence top.", "The remaining notes are on the crystal's structure and ground state.", "The crystal lies 6 meV per atom above another structure of this formula, a measured one (COD 7229732) in space group P-42_1c."]}, "run_times": {"this_property": ["r²SCAN single point with band energies, 3 runs (8 atoms, 4×4×4 k-mesh): from 7 s (bands at 20 k-points) to 13 s (bands at 71 k-points) on 4 vCPUs (AMD EPYC), summing to 31 s.", "r²SCAN single point with band energies, 2 runs (8 atoms, 4×4×4 k-mesh, bands at 320 k-points): 8 s each on 16 vCPUs (AMD EPYC).", "BoltzTraP2, band interpolation and Boltzmann transport (8 atoms, 4 bands, 112 irreducible k-points): 3 s on 4 vCPUs (AMD EPYC).", "Together these used 6.5 vCPU-minutes."]}}